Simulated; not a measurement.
{"formula": "CuAuSe4", "space_group": "P2/c", "property": "Bader charges", "method": {"name": "r²SCAN, with Bader's analysis of the density", "program": "our DFT code", "known_error": "In our tests on over 100 crystals, our DFT code's and VASP's mean charges of an element differed by 0.01 e in the median, and by about 0.3 e at most, in perchlorates, where our DFT code's match a calculation with all the electrons."}, "notes": ["A Bader charge is not an oxidation state: in a salt it's usually smaller, and in an alloy it also counts how the atoms share the space.", "Our own script averages the atoms' charges, and gives any maximum of the density on a bond between two like atoms of a non-metal or metalloid to those atoms.", "Electrons between the atoms, as in an electride, count as an atom's unless the density has a maximum there.", "The values leave out spin–orbit coupling.", "The remaining notes are on the crystal's structure and ground state.", "r²SCAN puts Cu's and Ag's filled d levels too high, so such a compound's gap is typically 0.6 to 1.1 eV too narrow, and can close."], "values": {"mean_charges_e": {"Cu": 0.45, "Au": 0.15, "Se": -0.15}, "mean_basin_volumes_Å3": {"Cu": 14.2, "Au": 22.1, "Se": 24.1}}, "structure": {"cell": {"a": 8.059, "b": 4.344, "c": 9.111, "beta": 123.81}, "sites": [["Cu", "2e", 0, 0.0459, 0.25], ["Au", "2b", 0.5, 0.5, 0], ["Se", "4g", 0.1927, 0.4129, 0.1962], ["Se", "4g", 0.2863, 0.1119, 0.0321]], "relaxed_in": "r²SCAN", "starting_structure": "a calculated one from the Alexandria database"}, "ground_state": {"method": "r²SCAN", "program": "our DFT code", "energy_above_hull_meV_per_atom": 0, "magnetic_order": "none"}, "run_times": {"this_property": ["Our DFT code, r²SCAN single point with Bader charges (12 atoms, 336 k-points): 12 s on 16 vCPUs (AMD EPYC)."]}}